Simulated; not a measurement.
{"formula": "La2Ru3Ir", "space_group": "R-3m", "property": "optical response and colour of a metal", "method": {"name": "r²SCAN", "program": "dft", "known_error": "In our tests on 21 metals, its reflectance near 633 nm missed the measured one by 4 percentage points in the median, but by 19 to 28 in copper, TiN and AuAl₂, and in an earlier test by 38 in VN."}, "notes": ["The spectrum is that of independent particles, without local fields or spin–orbit coupling. The free electrons' damping isn't calculated, but taken as 0.1 eV. The transitions between bands are smeared by 0.1 eV, and their lifetimes, which would smooth peaks and dips, are left out.", "A reflectance is a flat surface's at normal incidence, and the colour is that of its mirror reflection in daylight. They and ε are means over polarisations. The film is free-standing and has that mean ε, and the sunlight is AM1.5G. The sphere is far smaller than the wavelength, and a value for a range is a mean over photon energy.", "r²SCAN misplaces the f levels of La, so the transitions from or to them are unreliable.", "The lowest plasmon is taken as the first energy at which ε₁ rises through zero with an ε₂ under 2, or under 5 if that zero is sharp. The strongest peak of energy loss can lie far higher. Over 8 eV ε₁ often grazes zero, so the plasmon can be many eV wide, and another zero could have counted. Its energy hasn't been tested against measurement."], "values": {"unscreened_plasma_energy_of_free_electrons_eV": 3.25, "least_unscreened_plasma_energy_over_polarisations_eV": 2.96, "polarisation_of_plasmon_and_onset": "across c", "lowest_plasmon_eV": 10.9, "interband_onset_eV": null, "reflectance_percent": {"450 nm": 56, "550 nm": 63, "633 nm": 68, "650 nm": 68}, "permittivity_at_633_nm": {"ε1": -11, "ε2": 30}, "interband_ε2": {"0.5 eV": 97, "0.75 eV": 75, "1 eV": 62, "1.25 eV": 74, "1.5 eV": 48, "2 eV": 29, "3 eV": 17, "5 eV": 9.9}, "plasmonic_quality_−ε1/ε2_at_633_nm": 0.38, "colour_CIELAB": {"L*": 84, "a*": 2, "b*": 7, "C*": 7}, "sunlight_absorbed_by_an_opaque_piece_percent": 33, "daylight_through_a_10_nm_film_percent": 18, "width_of_hyperbolic_range_eV": 0.0, "absorption_of_a_small_sphere_in_water_um2_per_um3": {"400 to 700 nm": 13, "700 to 1350 nm": 2.6}, "mean_interband_ε2_from_800_to_2500_nm": 70}, "structure": {"cell": {"a": 5.33, "c": 13.833}, "sites": [["La", "6c", 0, 0, 0.3769], ["Ru", "9d", 0.5, 0, 0.5], ["Ir", "3a", 0, 0, 0]], "relaxed_in": "r²SCAN", "starting_structure": "a calculated one from the Alexandria database"}, "ground_state": {"method": "r²SCAN", "program": "dft", "energy_above_hull_meV_per_atom": 57, "magnetic_order": "none"}, "notes_on_the_results": {"notes": ["The free electrons' plasma energy is 3.25 eV (3.4 across c and 3.0 along c). The plasmon is given for light polarised across c, where the crystal conducts best. That polarisation's ε₁ first rises through zero at 0.49 eV, but with an ε₂ of 110 that is too damped to count as a plasmon. The lowest zero that is sharp, or has little loss, is the plasmon at 10.90 eV.", "For light polarised across c, the ε₂ of the transitions between bands is already over 1 at 0.3 eV, the lowest energy that is looked at, so no onset is given. A clear window, in which it stays under 1 just above the plasmon, is looked for only where the plasmon lies under 5 eV.", "The absorption of a small sphere of it in water has no strong, clear peak between 0.5 and 5 eV, but rises to 52 μm² per μm³ by 5 eV. The sphere's plasmon needs ε₁ near −3.5 and a small ε₂.", "From 0.34 eV to 0.49 eV, ε₁ is negative for one polarisation and positive for another. But to count as hyperbolic it has to be larger in size than ε₂ in both, and no such range is 0.05 eV wide. Within that stretch it comes nearest at 0.39 eV, where ε is −20 + 133i across c and 14 + 99i along c."]}, "run_times": {"this_property": ["r²SCAN single point with independent-particle optics (6 atoms, 8×8×8 k-mesh, 123 bands, k·p interpolation between the k-points): 97 s on 4 vCPUs (AMD EPYC)."]}}